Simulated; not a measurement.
{"formula": "Cu2MgGeTe4", "space_group": "I-42m", "property": "surface energy and band edges", "of": {"face": "(1 1 0)", "terminations": ["MgGeTe2, with Te at 2.07 Å beneath it as cut", "Te, with 2 Cu at 0.10 Å beneath it as cut"]}, "method": {"name": "r²SCAN+rVV10 on a slab, with HSE06 for the band edges that are marked so", "program": "dft", "known_error": "In our tests on ten faces, ionisation energies were on average 0.4 eV off in HSE06 and 0.8 in r²SCAN, and up to 1.1 and 1.7 too low (MgO), and seven faces' affinities 0.3 and 0.4 eV off on average, and up to 0.9 and 1.2; the surface energy is untested."}, "notes": ["The band edges given are the crystal's own.", "The surface stress is rough: in our test on one face of a metal, it went from 0.8 to 1.9 N/m with the mesh and the thickness.", "The cut breaks 3.9 Cu–Te (2.56 Å), 1.9 Ge–Te (2.63 Å) and 1.9 Mg–Te (2.79 Å) bonds per nm², for the two new faces together.", "The slab's two sides differ, so its energy and stress are their means, and any pair of numbers is in the order of the terminations.", "The slab is bare and stoichiometric. A learned potential (PET-OMat) chose its cut and starting positions, from which r²SCAN+rVV10 relaxed it, with its middle held. A reconstruction may have been missed.", "The remaining notes are on the crystal's structure and ground state.", "The ground state's two gaps alone don't show whether spin–orbit coupling has inverted the bands.", "r²SCAN+rVV10 puts Cu's and Ag's filled d levels too high, so such a compound's gap is typically 0.6 to 1.1 eV too narrow, and can close.", "With spin–orbit coupling a gap in r²SCAN+rVV10 is usually too narrow, unless the bands are inverted, so it needn't be nearer the real one than the gap without."], "caution": "Some of these results are doubtful; see the notes after them.", "structure": {"cell": {"a": 6.142, "c": 11.887}, "sites": [["Cu", "4d", 0, 0.5, 0.25], ["Mg", "2a", 0, 0, 0], ["Ge", "2b", 0, 0, 0.5], ["Te", "8i", 0.2379, 0.2379, 0.3636]], "relaxed_in": "r²SCAN+rVV10", "starting_structure": "a calculated one from the Alexandria database", "slab": {"atoms": 40, "thickness_A": 21.7, "surface_cell": {"a": 7.36, "b": 7.36, "gamma": 107.7}}}, "values": {"mean_surface_energy_J_per_m2": 0.55, "ionisation_energy_eV": [5.2, 5.37], "electron_affinity_eV": [4.84, 5.0], "ionisation_energy_hse06_eV": [5.46, 5.74], "electron_affinity_hse06_eV": [4.58, 4.86], "work_function_eV": [5.21, 5.37], "mean_tensile_surface_stress_averaged_over_directions_N_per_m": 0.6, "outer_atoms_move_out_from_slab_middle_A": [{"Te": 0.13, "Ge": 0.23, "Mg": -0.65}, {"Te": 0.3}]}, "ground_state": {"method": "r²SCAN+rVV10", "program": "dft", "energy_above_hull_meV_per_atom": 31, "magnetic_order": "none"}, "notes_on_the_results": {"notes": ["Those differ slightly, which adds to the error of any difference between the runs, and can by itself fail a check.", "The slab has no gap, because its faces have states of their own or charge passes between them. Moments or a larger reconstruction could open a gap and lower the energy.", "HSE06 was run on a mesh that is coarse for a slab with no gap, so its band edges are less sure.", "The values leave out spin–orbit coupling, which takes the crystal's gap from 0.36 to 0.21 eV, and can move both band edges. If it inverts the bands, the real face may have states that cross the gap."]}, "run_times": {"this_property": ["The learned potential PET-OMat, first guess at the structure, which DFT may not use (8 atoms): 12 s on 4 vCPUs (Intel Xeon).", "The learned potential PET-OMat, screening and relaxations of candidate slabs, 4 runs (at most 128 atoms): from 53 s (1 face) to 5.5 min (13 faces) on 16 vCPUs (AMD EPYC), summing to 8.9 min.", "r²SCAN+rVV10 relaxation in a fixed cell, 4 runs (cell with vacuum): from 58 s (24 atoms, 9 k-points, 6 steps) to 8.7 min (24 atoms, 16 k-points, 5 steps) on 4 vCPUs, summing to 15 min.", "r²SCAN+rVV10 relaxation in a fixed cell (48 atoms, 6 k-points, cell with vacuum, 7 steps): 55 s on 16 vCPUs (AMD EPYC).", "r²SCAN+rVV10 single point, 10 runs: from 20 s (24 atoms, 9 k-points, cell with vacuum) to 13 min (48 atoms, 12 k-points, cell with vacuum) on 4 vCPUs, summing to 28 min.", "r²SCAN+rVV10 single point, 2 runs (40 atoms, cell with vacuum): 4 s (16 k-points) and 6 s (56 k-points) on one H100 GPU.", "r²SCAN+rVV10 single point with band energies, 3 runs (cell with vacuum): from 38 s (32 atoms, 25 k-points, bands at 16 k-points) to 3.2 min (64 atoms, 15 k-points, bands at 14 k-points) on 16 vCPUs (AMD EPYC), summing to 7.0 min.", "HSE06 single point with band energies (8 atoms, 75 k-points, bands at 2 k-points): 26 s on 16 vCPUs (AMD EPYC).", "HSE06 single point, 2 runs: 25 s (8 atoms, 75 k-points) and 8.0 min (24 atoms, 9 k-points, cell with vacuum) on 16 vCPUs (AMD EPYC).", "r²SCAN+rVV10 single point with band energies (8 atoms, 75 k-points, bands at 1 k-point): 10 s on 4 vCPUs (Intel Xeon 6975P-C).", "r²SCAN+rVV10 single point, 11 runs: from 27 s (48 atoms, 6 k-points, cell with vacuum) to 4.3 min (64 atoms, 40 k-points, cell with vacuum) on 16 vCPUs (AMD EPYC), summing to 16 min.", "r²SCAN+rVV10 single point, 3 runs: from 16 s (8 atoms, 128 k-points) to 52 s (16 atoms, 105 k-points) on 4 vCPUs (AMD EPYC), summing to 95 s.", "r²SCAN+rVV10 relaxation in a fixed cell, 4 runs (cell with vacuum, 6 steps): from 69 s (48 atoms, 8 k-points) to 2.2 min (64 atoms, 8 k-points) on 16 vCPUs (AMD EPYC), summing to 6.7 min.", "HSE06 single point, 3 runs (cell with vacuum): from 90 s (24 atoms, 9 k-points) to 12 min (48 atoms, 6 k-points) on 16 vCPUs, summing to 20 min.", "Together these used 21 vCPU-hours and 11 s of an H100.", "These runs were for 5 cuts of its faces together."]}}